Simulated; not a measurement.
{"formula": "K4BeP2", "space_group": "R-3m", "property": "point defect", "of": {"defect": "Ni on Be's site"}, "method": {"name": "HSE06 supercell at one k-point, with the atoms held where r²SCAN+rVV10 left them after a search in PBEsol, and corrected for its size", "program": "VASP 6.6.1, with our DFT code for the band gap and the permittivities, and pydefect 0.10.1 for the correction", "known_error": "Twelve levels of V to Ni in five semiconductors, none an oxide or halide, lay 0.2 eV too near the valence band on average and up to 0.75."}, "notes": ["Charges from +2 to −2 were calculated, in a supercell of 56 atoms whose images lie 11.1 Å apart. There, at one mean-value k-point, away from Γ, VASP relaxed 20 defect structures with PBEsol, and then, with r²SCAN+rVV10, the best at each charge that the defect held. A relaxation stops, often at its first step in the second functional, once it is predicted to gain under 4 meV more in the first or 8 meV in the second, and that gain is counted. One that runs out of steps may have up to 50 meV left. The size correction (after Kumagai and Oba) uses a static permittivity of 6.4 to 10.0 by axis.", "VASP then ran HSE06 on five of the defect's structures and on the perfect cell, with the atoms held. Those are the states that were stable in r²SCAN or might become so, with any other spin that lay lowest in PBEsol but that neither of the two could hold, and the hybrid hasn't tested any other charge. The valence-band top is the perfect cell's highest level, moved by r²SCAN's step from its k-point to the true top, and the gap of 1.9 eV is HSE06's by our DFT code.", "An electron that might trap itself beside it wasn't sought.", "The remaining notes are on the crystal's structure and ground state.", "The gap in r²SCAN+rVV10 is typically 20 to 30% too narrow, by our tests."], "caution": "Some of these results are doubtful; see the notes after them.", "structure": {"cell": {"a": 5.529, "c": 25.056}, "sites": [["K", "6c", 0, 0, 0.2085], ["K", "6c", 0, 0, 0.3761], ["Be", "3a", 0, 0, 0], ["P", "6c", 0, 0, 0.0791]], "relaxed_in": "r²SCAN+rVV10", "starting_structure": "a measured one from the Crystallography Open Database"}, "values": {"stable_charges": null, "transition_levels": null}, "ground_state": {"method": "r²SCAN+rVV10", "program": "our DFT code", "energy_above_hull_meV_per_atom": 0, "magnetic_order": "none"}, "notes_on_the_results": {"notes": ["Its levels in HSE06 aren't settled, since not every run finished soundly.", "Counting from the valence-band top, the study from r²SCAN+rVV10's energies, in the same gap, has (0/−1) at 1.78 eV.", "These further numbers aren't settled. By HSE06's own states, at 0 and −1, (0/−1) lies 0.22 eV below the conduction-band bottom."]}, "run_times": {"this_property": ["Our DFT code, r²SCAN single point, 2 runs (7 atoms): 3 s (49 k-points) and 6 s (196 k-points) on 4 vCPUs (AMD EPYC).", "Our DFT code, r²SCAN single point with band energies, 2 runs (7 atoms, 49 k-points): 3 s (bands at 9 k-points) and 7 s (bands at 36 k-points) on 4 vCPUs (AMD EPYC).", "Our DFT code, HSE06 single point with band energies (7 atoms, 49 k-points, bands at 1 k-point): 20 s on 16 vCPUs (Intel Xeon).", "Our DFT code, r²SCAN single point with band energies (7 atoms, 108 k-points, bands at 4 k-points): 5 s on 4 vCPUs (Intel Xeon).", "Our DFT code, r²SCAN DFPT Γ-point phonons, permittivity and Born charges with their ground state (7 atoms, 108 k-points, further k-points of its own for the field's response): 24 s on 16 vCPUs (Intel Xeon).", "pydefect, finite-size charge corrections, 22 runs: 2 to 3 s each on 4 vCPUs, summing to 49 s.", "Its runs, timed or not, include those on the perfect crystal, and the semilocal search for the defect's structures."]}}